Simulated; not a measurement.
{"step": "SiHI* → SiH* + I*", "face": "hexagonal MoSi₂(10-11)", "about": "Part of a network of reactions for the thermal atomic layer deposition of MoSi2 on itself. The slab was cut from the crystal at rev-vdW-DF2's lattice (a = 4.612, c = 6.600 Å), and is 6.8 Å thick, with its lowest 45% of atoms held and Si outermost. In rev-vdW-DF2 it had the lowest surface energy, by only 0.7%, of 24 endings of 6 low-index faces that aren't polar, each in its smallest cell, at chemical potentials midway between those of the film's equilibria with its two neighbouring solids. In rev-vdW-DF2's tests of this slab with Cl, CO and an adatom, a finer k-mesh than the energies' moved an energy of adsorption by up to 0.02 eV (1.5%), a wider cell (where the site was the same) by 0.02 eV (1.3%), and more held layers by 0.03 eV (2.0%), where the percentages are of those energies' mean size. The solid MoSi2 of a cycle's reactions is the usual form, against which this one's static energy is +0.028 eV an atom in rev-vdW-DF2. The film is taken to be this form of the crystal, though it may grow in another, or be amorphous.", "method": "Plane-wave PAW DFT in our DFT code. rev-vdW-DF2 made the structures and vibrations, from starts that learned potentials proposed, and r²SCAN+rVV10, optB88-vdW and RPBE are single points on those structures. optB88-vdW is close kin to rev-vdW-DF2, so their agreement shows little, and RPBE has no dispersion, so it binds large fragments too weakly. A star marks what is adsorbed. Each fragment is alone in its cell on a clean face, where a film that grows is crowded and rough. Energies are electronic, with no zero-point energy unless they say so. The slab is Mo18Si42, with its lowest 27 atoms held, in a cell of 1.07 nm² by 22.5 Å, with a dipole correction. Its k-mesh is 2×2 shifted for structures and 3×3 for energies, which are extrapolated from a Gaussian smearing of 0.2 eV. Each energy had a search for lower electronic states. rev-vdW-DF2's also tested for a magnet, and the other methods have spin only where it found one. Wavenumbers are with the slab held still, so by the reduced mass the stretch of a bond to one of its atoms is too low, by up to about half where that atom is much the lighter. Reactants and products are each at their lowest found, and apart, from runs that aren't among those timed here. Atoms count as bonded within 1.22 times the sum of their covalent radii plus 0.1 Å, and hollows of different stacking aren't told apart.", "search": "The learned potential PET-MAD began 18 scans and 40 guesses with the bonds half made, and refined the lowest, which it also tried at 24 other places. Another learned potential climbed from 32 copies of the lowest tops. DFT tried 3 of the lowest paths, and a lower one may exist. Moves between sites and conformers are taken to be faster than the step. One calculator jumped between all these structures, which is the likely cause of any warning on its trajectory's energy.", "known_errors": ["Against 15 barriers of small molecules on Ru, Rh, Ir and NiAl, derived from measurements (three are those of functionals that match molecular beams, one of them RPBE), the mean absolute error was 0.41 eV (46% of the mean size) in rev-vdW-DF2, 0.50 (55%) in r²SCAN+rVV10, 0.35 (39%) in optB88-vdW and 0.16 (18%) in RPBE. On average rev-vdW-DF2 put the 7 from the gas 0.56 eV (77%) too low, the 5 splittings on the surface 0.29 eV (31%) too low and the 3 recombinations 0.28 eV (22%) too high. In rev-vdW-DF2, 29 differences between them of over 0.2 eV (0.87 on average) were 58% off, and 86% had the right sign. So rev-vdW-DF2 missed our pass mark (0.2 eV and 25%, with differences under 50% off and 85% right in sign). RPBE met it. Trends between faces are barely tested. No measured case had a halogen, a precursor or a large ligand, or was on Mo or a silicide.", "A random 162 steps were searched again on PET-MAD alone, about three times as hard and from another seed. In rev-vdW-DF2 its top was over 0.1 eV lower (about 14% of a typical barrier) in 24, and that much higher in 11. Only 10 of the lower ones were converged saddles that lead to the products, and those were at most 0.5 eV lower.", "As a test of the program alone, VASP made r²SCAN+rVV10 single points on the same structures for 1099 steps of smaller fragments without spin. Its barriers differed from our DFT code's by a mean 0.004 eV (0.6% of their mean size), and by at most 0.03."], "outcome": "The top is a saddle that was converged on DFT's forces, with a negative curvature along its mode. DFT relaxations from its two sides gave the structures before and after it. Those could stop at 0.05 eV/Å, so either may be a shelf and no true minimum.", "top_above_the_reactants_eV": {"rev-vdW-DF2": 0.34, "r²SCAN+rVV10": 0.35, "optB88-vdW": 0.38, "RPBE": 0.28, "range": "0.10 eV, 30% of their mean size (0.04 eV without RPBE)"}, "reaction_energy_eV": {"rev-vdW-DF2": -0.6, "r²SCAN+rVV10": -0.71, "optB88-vdW": -0.5, "RPBE": -0.58, "range": "0.21 eV, 35% of their mean size (0.21 eV without RPBE)", "signs": "agree"}, "rates": {"about": "By transition-state theory, at kT/h over the highest in free energy of the top and the two sides, with no tunnelling, diffusion or count of equivalent paths. Where two fragments meet, a constant is per site, and is to be multiplied by both coverages. The adsorbate's atoms vibrate harmonically on a rigid slab, with imaginary modes and those under 50 cm⁻¹ raised to that, which understates the entropy of what is loosely bound.", "°C": [200, 300, 400], "forward": {"rev-vdW-DF2_zero_point_change_to_the_top_eV": -0.02, "rev-vdW-DF2_prefactor_over_the_top_at_300_°C_per_s": "4.1e+12", "log10_rate_constant_per_s": {"rev-vdW-DF2": [9.2, 9.8, 10.2], "r²SCAN+rVV10": [9.1, 9.7, 10.2], "optB88-vdW": [8.8, 9.4, 9.9], "RPBE": [9.8, 10.3, 10.6], "range": [1.0, 0.9, 0.7], "range_without_RPBE": [0.4, 0.4, 0.3]}}, "backward": {"rev-vdW-DF2_zero_point_change_to_the_top_eV": -0.01, "rev-vdW-DF2_prefactor_over_the_top_at_300_°C_per_s": "6.0e+12", "log10_rate_constant_per_s": {"rev-vdW-DF2": [2.8, 4.6, 5.8], "r²SCAN+rVV10": [1.5, 3.5, 4.9], "optB88-vdW": [3.5, 5.1, 6.3], "RPBE": [3.7, 5.3, 6.4], "range": [2.2, 1.8, 1.5], "range_without_RPBE": [2.0, 1.6, 1.4]}}}, "in_rev-vdW-DF2": {"apart": {"SiHI*": "Si to 1 Mo and 1 Si; I to 1 Si", "I*": "I to 1 Mo and 1 Si", "SiH*": "Si to 2 Mo and 3 Si"}, "along_the_path": {"before": {"eV_against_the_top_on_the_structures_mesh": -0.15, "parting_Si1–I3_Å": 2.6, "bonded": "Si to 1 Mo and 1 Si; I to 1 Si"}, "top": {"eV_against_the_top_on_the_structures_mesh": 0.0, "parting_Si1–I3_Å": 3.19, "bonded": "Si to 1 Mo and 2 Si; I to 1 Si"}, "after": {"eV_against_the_top_on_the_structures_mesh": -0.27, "parting_Si1–I3_Å": 4.04, "bonded": "Si to 1 Mo and 3 Si; I to 1 Si"}}, "at_the_top": {"bonds_to_the_slab_Å": {"Si1–Si(s)": [2.33, 2.72], "Si1–Mo(s)": [2.42], "I3–Si(s)": [2.62]}, "own_bonds_Å": {"Si1–H2": 1.49}, "bader_charge_e": -0.21, "bader_charges_e": {"Si1": 0.8, "H2": -0.61, "I3": -0.4}, "work_function_eV": {"clean": 5.07, "with_it": 4.88}, "d_band_centre_of_the_bonded_atoms_when_clean_eV": -0.1, "largest_move_of_a_slab_atom_Å": 0.57, "wavenumbers_cm-1": "90i 35 53 113 245 323 477 556 2136", "structure_Å": "Si1 0.00 0.00 0.97; H2 -0.49 -0.01 2.38; I3 2.76 -1.16 2.08; Mo(s) 0.08 -0.98 -1.25; Si(s) -1.76 0.76 -0.96; Si(s) 1.33 1.73 0.13; Si(s) 2.46 -1.64 -0.48"}}, "notes_on_the_results": {"doubts": ["SiHI* moves an atom of the slab by 0.79 Å, so it doesn't simply lie on the face as that was cut.", "I* moves an atom of the slab by 0.85 Å, so it doesn't simply lie on the face as that was cut."]}, "run_times": ["a search for a fragment's poses with the learned potential PET-MAD (63 atoms): 106 s on 16 vCPUs (AMD EPYC).", "a search for a step's saddles with the learned potential PET-MAD (63 atoms): 564 s on 16 vCPUs (AMD EPYC).", "rev-vdW-DF2 search for a saddle and its ends in our DFT code, with the learned potential PET-MAD choosing the steps, 4 runs (63 atoms): 140 to 526 s each on 16 vCPUs (AMD EPYC, Intel Xeon).", "rev-vdW-DF2 relaxation of a slab in our DFT code (60 atoms): 35 s on 16 vCPUs (Intel Xeon).", "rev-vdW-DF2 single point on a slab in our DFT code, with a search for lower electronic states, 3 runs (60 to 63 atoms): 17 to 202 s each on 16 vCPUs (AMD EPYC).", "r²SCAN+rVV10 single point on a slab in our DFT code, with a search for lower electronic states, 2 runs (60 to 63 atoms): 61 to 311 s each on 16 vCPUs (AMD EPYC, Intel Xeon).", "optB88-vdW single point on a slab in our DFT code, with a search for lower electronic states, 2 runs (60 to 63 atoms): 23 to 101 s each on 16 vCPUs (AMD EPYC, Intel Xeon).", "RPBE single point on a slab in our DFT code, with a search for lower electronic states, 2 runs (60 to 63 atoms): 20 to 34 s each on 16 vCPUs (AMD EPYC, Intel Xeon).", "searches for saddles and their ends with a learned potential, and not DFT (63 atoms): 23 s on one shared H100.", "rev-vdW-DF2 force constants of an adsorbate by finite differences in our DFT code (63 atoms): 230 s on 16 vCPUs (Intel Xeon)."]}